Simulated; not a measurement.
{"formula": "La2CuRhO6", "space_group": "R-3", "property": "phonon spectrum", "method": {"name": "harmonic phonons by finite displacements in r²SCAN", "program": "The DFT code for the forces and phonopy 4.13 for the interpolation, with our own scripts for the force constants and sums", "known_error": "In our tests of r²SCAN on magnetic insulators, mostly with a U, the highest optical frequency at Γ, without any longitudinal shift, was typically 1% from the measured one and at worst 35% (17 crystals), and the entropy, which lacks the spins' part, up to 22% too low (4)."}, "notes": ["The force constants are from frozen waves at 4 distinct wavevectors, on a superlattice that is at least 10 Å across.", "The sums over the modes are given whether or not the crystal survives to each temperature, and leave out anharmonicity, thermal expansion and the spins' part.", "An instability between the calculated wavevectors could be missed, as could a weak one to a uniform strain.", "The Debye temperature is that of a Debye spectrum with the same mean frequency, and can lie far from the usual one, which rests on the sound waves.", "The dispersion's lines are in the reciprocal axes of the conventional cell, and run from Γ up to the wave that doubles the primitive cell. A point with * is interpolated, which is least sure for the lowest branches, and can make a real mode imaginary. Without the LO–TO splitting, its longitudinal modes may be too low at ζ = 0, and any interpolated point is less sure.", "Wavevectors q are in the reciprocal axes of the conventional cell.", "The remaining notes are on the crystal's structure and ground state.", "r²SCAN binds monovalent Cu in oxides too weakly against divalent Cu and the metal, by about 0.1 eV for each Cu atom in our test against measurement. So it makes Cu₂O unstable against CuO and Cu, though the real one is stable.", "r²SCAN can choose the wrong magnetic order, or give one to a crystal that really has none."], "caution": "Some of these results are doubtful; see the notes after them.", "values": {"has_imaginary_modes": false, "highest_frequency_cm-1": 583, "optical_frequencies_at_gamma_cm-1": [78, 78, 106, 110, 132, 132, 180, 180, 200, 200, 213, 259, 259, 261, 290, 341, 399, 399, 403, 403, 457, 494, 494, 528, 554, 554, 566], "frequencies_at_zone_boundary_cm-1": {"q = (0, 1/2, 1)": [72, 76, 91, 96, 104, 130, 138, 145, 152, 172, 175, 214, 221, 238, 253, 266, 275, 281, 346, 376, 411, 426, 446, 461, 479, 507, 534, 558, 567, 569], "q = (1/2, 0, 1/2)": [75, 76, 92, 96, 104, 113, 122, 138, 142, 146, 196, 213, 220, 229, 238, 240, 261, 276, 345, 384, 395, 407, 410, 458, 463, 510, 552, 560, 568, 579], "q = (0, 0, 3/2)": [77, 77, 96, 96, 99, 107, 167, 167, 189, 189, 200, 217, 235, 235, 251, 251, 291, 298, 386, 386, 401, 401, 410, 434, 466, 466, 548, 558, 565, 565]}, "dispersion_cm-1": {"(ζ, 0, 0)": {"ζ = 0": [0, 0, 0, 78, 78, 106, 110, 132, 132, 180, 180, 200, 200, 213, 259, 259, 261, 290, 341, 399, 399, 403, 403, 457, 494, 494, 528, 554, 554, 566], "ζ = 3/4*": [77, 79, 90, 102, 107, 117, 141, 147, 164, 175, 179, 225, 230, 238, 246, 255, 261, 295, 354, 392, 397, 399, 421, 453, 471, 487, 540, 560, 567, 574], "ζ = 3/2": [72, 76, 91, 96, 104, 130, 138, 145, 152, 172, 175, 214, 221, 238, 253, 266, 275, 281, 346, 376, 411, 426, 446, 461, 479, 507, 534, 558, 567, 569]}, "(ζ, ζ, 0)": {"ζ = 0": [0, 0, 0, 78, 78, 106, 110, 132, 132, 180, 180, 200, 200, 213, 259, 259, 261, 290, 341, 399, 399, 403, 403, 457, 494, 494, 528, 554, 554, 566], "ζ = 1/3*": [70, 81, 83, 92, 110, 117, 129, 142, 156, 170, 191, 208, 218, 234, 246, 254, 265, 270, 346, 383, 407, 418, 434, 439, 488, 500, 542, 561, 568, 580], "ζ = 1/2": [72, 76, 91, 96, 104, 130, 138, 145, 152, 172, 175, 214, 221, 238, 253, 266, 275, 281, 346, 376, 411, 426, 446, 461, 479, 507, 534, 558, 567, 569]}, "(0, 0, ζ)": {"ζ = 0": [0, 0, 0, 78, 78, 106, 110, 132, 132, 180, 180, 200, 200, 213, 259, 259, 261, 290, 341, 399, 399, 403, 403, 457, 494, 494, 528, 554, 554, 566], "ζ = 3/4*": [52, 52, 92, 92, 95, 101, 141, 155, 155, 183, 183, 217, 217, 243, 253, 255, 255, 303, 370, 392, 392, 404, 404, 449, 475, 475, 535, 563, 563, 565], "ζ = 3/2": [77, 77, 96, 96, 99, 107, 167, 167, 189, 189, 200, 217, 235, 235, 251, 251, 291, 298, 386, 386, 401, 401, 410, 434, 466, 466, 548, 558, 565, 565]}}, "density_of_states": {"bin_width_cm-1": 40, "percent_of_modes": [0, 5, 14, 10, 7, 10, 11, 2, 3, 5, 8, 6, 4, 6, 8]}, "mean_frequency_cm-1": 289, "mean_frequency_by_element_cm-1": {"La": 121, "Cu": 226, "Rh": 240, "O": 364}, "debye_temperature_of_the_mean_frequency_K": 555, "widest_gap_cm-1": 30, "branch_groups": [{"branches": 18, "range_cm-1": [0, 306], "kinetic_energy_percent": {"O": 39, "La": 32, "Cu": 16, "Rh": 13}}, {"branches": 8, "range_cm-1": [336, 510], "kinetic_energy_percent": {"O": 91}}, {"branches": 4, "range_cm-1": [528, 583], "kinetic_energy_percent": {"O": 94}}], "zero_point_energy_meV_per_atom": 53.8, "vibrational_free_energy_meV_per_atom": {"50 K": 54, "100 K": 51, "200 K": 39, "298 K": 19, "600 K": -83, "1000 K": -274}, "vibrational_entropy_J_per_K_mol_atoms": {"50 K": 1.9, "100 K": 6.7, "200 K": 16.2, "298 K": 23.8, "600 K": 39.5, "1000 K": 51.8}, "isochoric_heat_capacity_J_per_K_mol_atoms": {"50 K": 4.2, "100 K": 10.0, "200 K": 17.3, "298 K": 20.7, "600 K": 23.7, "1000 K": 24.5}, "isochoric_specific_heat_at_298_K_J_per_g_K": 0.382, "mean_on_site_force_constant_N_per_m": {"La": 154, "Cu": 213, "Rh": 453, "O": 147}, "rms_displacement_along_one_axis_at_298_K_Å": {"La": 0.079, "Cu": 0.065, "Rh": 0.06, "O": 0.1}, "rms_displacement_along_one_axis_at_0_K_Å": {"La": 0.035, "Cu": 0.037, "Rh": 0.031, "O": 0.062}, "rms_displacement_by_axis_at_298_K_Å": {"La": {"c": 0.083, "perpendicular to c": 0.076}, "Cu": {"c": 0.065, "perpendicular to c": 0.065}, "Rh": {"c": 0.06, "perpendicular to c": 0.059}, "O": {"c": 0.111, "perpendicular to c": 0.093}}}, "structure": {"cell": {"a": 5.648, "c": 13.151}, "sites": [["La", "6c", 0, 0, 0.2501], ["Cu", "3a", 0, 0, 0], ["Rh", "3b", 0, 0, 0.5], ["O", "18f", -0.0005, 0.4209, 0.2499]], "relaxed_in": "r²SCAN", "starting_structure": "a calculated one from the Alexandria database"}, "ground_state": {"method": "r²SCAN", "program": "dft", "energy_above_hull_meV_per_atom": 11, "magnetic_order": "ferromagnetic"}, "notes_on_the_results": {"notes": ["With so small a gap the electrons are smeared by 0.15 eV, as a metal's are, which can put some of them across it.", "The band gap in r²SCAN is too small for Born charges, so the LO–TO splitting is left out near Γ, and the top of each band of modes may be too low. So may the highest frequency, and any gap between the bands may be too wide or not be real.", "The zone's boundary is listed only where a wave doubles the cell. The softest mode there has 89% of its kinetic energy on La and 11% on O. La moves furthest.", "The forces are those of its calculated ferromagnetic order at 0 K.", "The remaining notes are on the crystal's structure and ground state.", "Another structure of this formula, one from the Materials Project in space group P2_1/c, lies 11 meV per atom below the crystal.", "Without a U, the gap in r²SCAN of a compound with moments on an open d shell can be several times too narrow.", "The ground state leaves out spin–orbit coupling, which is strong on Rh, and can change or remove the moments, and with them the order and any gap."]}, "run_times": {"this_property": ["r²SCAN single point, 51 runs (spin-polarised): from 19 s (10 atoms, 8×8×8 k-mesh) to 2.6 min (20 atoms, 256 k-points) on 16 vCPUs, summing to 42 min.", "phonopy, phonon spectrum and thermal properties from given force constants (10 atoms): 2 s on 4 vCPUs (AMD EPYC).", "phonopy, phonon density of states from given force constants (10 atoms): 1 s on 4 vCPUs (AMD EPYC).", "phonopy, phonon dispersion from given force constants (10 atoms): 1 s on 4 vCPUs (AMD EPYC).", "Together these used 11 vCPU-hours."]}}